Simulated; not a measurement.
{"material": "amorphous SiO₂/largely crystalline HfO₂ with an oxide layer of Sm, at 3.6×10¹⁴ cations/cm²", "family": "thinner and thicker dipole layers between amorphous silica and largely crystalline hafnia", "design": {"dopant": "Sm", "codopant": null, "share": 50, "cations": 4}, "added_cations_1e14_per_cm2": {"Sm": 3.63}, "method": "Learned potentials made this structure. NEP89 quenched the two films, and PET-MAD relaxed them, and then, with every mass set to 25 u, melted the middle of the stack at 5000 K, held it at 3200 K for 4.5 ps, cooled it to 1400 K in 9 ps and then to 100 K, and relaxed it. r²SCAN in our DFT code at 500 eV (PAW, Γ point, dipole correction) then relaxed it for up to 12 steps, towards 0.12 eV/Å. Atoms tagged 0 stayed where the potentials put them, and those tagged 2 moved as one body. The undoped stacks' and crystalline oxides' values were calculated beforehand in our DFT code, with the same PAW files. A threshold shift is the vacuum step of a blank, which is the same stack with a layer of HfO₂, less this stack's. The learned potential is poor for open 4f shells, so it melted Y in place of Sm, and only the DFT relaxation tells the two apart. There Sm is trivalent, with its 4f electrons held in the core, so their levels are left out of the gap. The blank's layer has as many cations as this one. What HSE06 adds to the blank is taken from a blank with eight. No cell was tested for whether bonds still join the silica to the hafnia.", "check_against_measurements": "At this dose the method failed its check. With La, Al and Y, mean shifts from the blank were 0.165 V off, where predicting no shift gives 0.166, though the three came out in the measured order. From the stack with no layer, which wasn't the check's zero, they were 0.05 V off. The measured values were interpolated or scaled from other doses, and the other elements and quantities are unchecked at this one. No measured shift was compared for Sm.", "limits": "There is no silicon channel, gate metal or fixed charge, and the layer was put at the interface by hand. The potentials have no explicit long-range electrostatics. PET-MAD's energies favour large dipoles more than r²SCAN's do, so it probably exaggerates differences between layers. The slab's free faces can set its gap. The melt's height is fixed by an assumed volume for each oxide, which the added thickness mostly repeats.", "note": "This is one small glass. Its step scatters from glass to glass by 0.6 to 1.2 V, depending on the layer, so only the mean of many is a prediction. A state's shares are as our DFT code divides it among the atoms, and another division would give other shares.", "caution": "Some of these results are doubtful; see the notes after them.", "zero_of_the_shifts": "The blank only adds HfO₂ to HfO₂, which should shift nothing, yet its vacuum step lies 0.21 ± 0.05 V from that of the stack with no layer, for an unknown cause. So the zero of these shifts is unsure by about that much, and those from the blank were mostly more negative than the measured ones.", "threshold_shift_of_all_cells_V": {"mean": -0.344, "standard_error": 0.074, "cells": 128, "mean_from_the_stack_with_no_layer": -0.13}, "r2SCAN": {"vacuum_step_hafnia_less_silica_eV": -0.782, "slab_gap_eV": 4.278, "highest_filled_state_shares": {"Si": 0.0, "O": 0.95, "Hf": 0.05, "Sm": 0.01}, "lowest_empty_state_shares": {"Si": 0.0, "O": 0.42, "Hf": 0.57, "Sm": 0.01}, "threshold_shift_V": -0.763, "largest_force_left_eV_per_angstrom": 0.332, "dopants": {"Sm": {"effective_coordination_number": 5.92, "oxygen_bond_angstrom": 2.376, "share_of_its_oxygens_on_Si": 0.32, "share_of_its_oxygens_on_Hf": 0.84}}, "Si_O_Si_bridges": 44, "oxygens_on_one_Si": 9, "O_O_bonds": 0}, "structure_from_the_learned_potentials": {"cell_angstrom": [10.5, 10.5, 28.0], "elements": "Si O Si Si Si O O O O Si O O Si O O O O O Si O O Si O O Si Si O Si O Si O O O O Si O O Si O Si O O O Si Si O Si Si Si O Si O O O Si O O O O O O O O Si O O O O O Si O O O Hf Hf Hf Hf Hf Hf O Hf O Hf O O O O O Hf Hf O O O O Hf O O O Hf O O O O O Hf O O O O Hf Hf Hf Hf O O O O O O O O Hf O Hf O O O Hf O O O O Hf O O O O Hf O Hf O O Hf O Sm O Sm Sm O Sm O O O O", "tags": "1111011000111011111000110010011000100100011110010011110001100100001101111212212111112121222112222111121212112122121122111121122111221122222212221111111111", "positions_angstrom": [[8.314, 8.958, 11.909], [6.054, 1.256, 14.04], [5.925, 7.302, 11.786], [2.377, 7.494, 9.677], [8.864, 7.868, 6.51], [10.491, 2.075, 12.192], [1.616, 6.572, 10.768], [5.533, 2.681, 6.847], [7.373, 4.471, 6.207], [2.384, 2.802, 9.063], [3.195, 10.063, 12.992], [9.252, 3.723, 10.414], [4.844, 4.619, 11.792], [10.433, 10.126, 8.738], [4.706, 10.315, 10.871], [8.763, 1.223, 9.958], [8.688, 8.437, 10.434], [3.473, 1.863, 9.879], [7.805, 7.418, 9.528], [9.747, 3.645, 5.558], [7.304, 3.575, 8.651], [9.928, 2.061, 5.938], [5.814, 5.804, 12.394], [9.618, 8.77, 12.824], [4.35, 5.27, 8.967], [6.373, 3.944, 7.358], [2.652, 8.88, 10.481], [0.784, 9.171, 7.726], [3.167, 4.187, 8.848], [1.822, 5.642, 12.091], [0.663, 4.531, 11.991], [6.188, 0.344, 5.828], [8.029, 0.079, 7.674], [1.421, 7.861, 8.411], [0.11, 3.287, 11.149], [2.064, 2.247, 7.599], [4.922, 0.519, 8.181], [7.101, 2.533, 13.803], [10.311, 8.581, 6.589], [8.949, 4.845, 6.34], [3.718, 6.763, 9.047], [1.698, 6.252, 13.567], [7.105, 8.09, 12.608], [8.551, 4.472, 9.203], [4.823, 0.964, 9.742], [1.906, 10.106, 7.043], [2.13, 1.106, 6.466], [7.572, 1.362, 11.063], [5.07, 1.144, 6.681], [5.334, 5.141, 7.698], [3.693, 9.319, 11.654], [4.494, 7.972, 12.07], [7.604, 2.493, 12.235], [8.143, 5.888, 9.833], [7.746, 10.481, 6.068], [3.649, 1.097, 5.883], [9.071, 6.394, 5.835], [5.219, 4.783, 10.221], [4.964, 3.145, 12.35], [9.815, 1.931, 7.567], [0.899, 1.515, 5.468], [7.199, 0.911, 16.707], [9.45, 4.824, 7.897], [9.256, 0.728, 8.506], [8.181, 7.773, 7.995], [7.981, 8.925, 5.628], [3.279, 4.993, 11.954], [6.234, 1.602, 10.191], [8.751, 1.072, 5.351], [9.877, 9.027, 14.406], [6.302, 7.537, 10.189], [1.083, 2.877, 9.942], [6.431, 3.782, 14.602], [7.083, 9.244, 22.22], [5.024, 7.653, 16.879], [8.833, 6.66, 21.121], [5.33, 1.408, 21.118], [3.452, 5.222, 18.44], [5.331, 6.657, 21.122], [6.598, 3.594, 17.564], [7.19, 5.213, 18.522], [9.856, 0.093, 14.67], [0.021, 1.937, 14.147], [9.114, 9.396, 18.188], [1.83, 0.039, 22.589], [8.822, 6.624, 18.969], [0.086, 5.251, 20.642], [1.61, 9.683, 17.549], [0.082, 9.246, 22.221], [1.831, 6.658, 21.125], [0.078, 0.0, 20.637], [1.876, 1.282, 19.065], [4.5, 5.612, 16.636], [3.58, 10.495, 20.634], [0.082, 3.994, 22.223], [7.083, 2.521, 20.831], [1.829, 2.844, 22.646], [5.285, 6.168, 18.97], [8.564, 7.785, 17.168], [3.43, 0.885, 16.608], [10.245, 6.614, 16.759], [8.833, 8.095, 22.648], [0.22, 1.704, 16.962], [5.331, 0.036, 22.591], [7.163, 0.037, 18.484], [0.083, 7.777, 20.831], [3.61, 3.205, 15.048], [1.635, 4.784, 17.15], [8.83, 0.037, 22.595], [3.492, 0.102, 18.442], [8.833, 1.409, 21.12], [3.582, 9.244, 22.219], [0.208, 0.251, 18.389], [1.831, 8.098, 22.649], [3.696, 3.386, 17.729], [6.742, 8.891, 17.304], [7.084, 10.494, 20.635], [3.581, 7.77, 20.833], [5.361, 0.884, 18.965], [1.863, 6.363, 19.064], [8.557, 8.483, 15.237], [2.107, 2.631, 16.342], [0.081, 2.528, 20.828], [5.154, 3.839, 16.136], [0.723, 8.316, 14.923], [7.083, 7.771, 20.832], [8.829, 5.286, 22.592], [1.408, 6.362, 15.507], [9.076, 4.217, 18.24], [0.71, 3.555, 15.087], [5.332, 2.844, 22.645], [3.578, 5.243, 20.639], [0.102, 5.493, 18.427], [4.168, 8.762, 18.197], [7.079, 5.245, 20.637], [3.581, 2.521, 20.831], [5.33, 5.286, 22.595], [3.58, 3.993, 22.222], [8.833, 2.845, 22.648], [1.829, 1.41, 21.117], [8.749, 1.314, 18.936], [5.332, 8.095, 22.645], [7.082, 3.992, 22.22], [1.831, 5.287, 22.602], [6.765, 9.979, 15.14], [8.521, 2.38, 14.64], [2.593, 9.584, 15.424], [8.623, 2.549, 16.924], [7.042, 6.434, 16.943], [3.887, 1.698, 13.459], [7.71, 10.46, 11.908], [1.883, 1.253, 14.622], [4.905, 8.931, 15.346], [2.88, 7.403, 16.145]]}, "structure_after_r2SCAN": {"cell_angstrom": [10.5, 10.5, 28.0], "elements": "Si O Si Si Si O O O O Si O O Si O O O O O Si O O Si O O Si Si O Si O Si O O O O Si O O Si O Si O O O Si Si O Si Si Si O Si O O O Si O O O O O O O O Si O O O O O Si O O O Hf Hf Hf Hf Hf Hf O Hf O Hf O O O O O Hf Hf O O O O Hf O O O Hf O O O O O Hf O O O O Hf Hf Hf Hf O O O O O O O O Hf O Hf O O O Hf O O O O Hf O O O O Hf O Hf O O Hf O Sm O Sm Sm O Sm O O O O", "tags": "1111011000111011111000110010011000100100011110010011110001100100001101111212212111112121222112222111121212112122121122111121122111221122222212221111111111", "positions_angstrom": [[8.371, 9.057, 11.862], [5.686, 1.338, 13.782], [5.943, 7.484, 11.784], [2.36, 7.452, 9.68], [8.864, 7.868, 6.51], [10.39, 2.0, 12.089], [1.678, 6.424, 10.737], [5.533, 2.681, 6.847], [7.373, 4.471, 6.207], [2.384, 2.802, 9.063], [3.092, 10.178, 12.9], [9.32, 3.857, 10.417], [4.985, 4.78, 11.833], [10.433, 10.126, 8.738], [4.651, 10.251, 10.777], [8.753, 1.307, 9.906], [8.701, 8.48, 10.397], [3.482, 1.892, 9.928], [7.786, 7.462, 9.524], [9.747, 3.645, 5.558], [7.304, 3.575, 8.651], [9.928, 2.061, 5.938], [5.904, 5.986, 12.386], [9.695, 8.873, 12.74], [4.35, 5.27, 8.967], [6.373, 3.944, 7.358], [2.568, 8.818, 10.524], [0.784, 9.171, 7.726], [3.167, 4.187, 8.848], [1.895, 5.558, 12.104], [0.862, 4.329, 12.018], [6.188, 0.344, 5.828], [8.029, 0.079, 7.674], [1.421, 7.861, 8.411], [0.114, 3.24, 11.116], [2.064, 2.247, 7.599], [4.922, 0.519, 8.181], [6.738, 2.638, 13.554], [10.311, 8.581, 6.589], [8.949, 4.845, 6.34], [3.718, 6.763, 9.047], [1.681, 6.222, 13.528], [7.134, 8.254, 12.576], [8.537, 4.51, 9.202], [4.808, 0.946, 9.731], [1.906, 10.106, 7.043], [2.13, 1.106, 6.466], [7.576, 1.439, 11.018], [5.07, 1.144, 6.681], [5.334, 5.141, 7.698], [3.621, 9.351, 11.642], [4.476, 8.05, 12.096], [7.579, 2.639, 12.076], [8.058, 5.914, 9.811], [7.746, 10.481, 6.068], [3.649, 1.097, 5.883], [9.071, 6.394, 5.835], [5.226, 4.829, 10.24], [5.322, 3.394, 12.539], [9.815, 1.931, 7.567], [0.899, 1.515, 5.468], [7.015, 1.134, 16.624], [9.45, 4.824, 7.897], [9.256, 0.728, 8.506], [8.181, 7.773, 7.995], [7.981, 8.925, 5.628], [3.379, 4.898, 12.055], [6.196, 1.59, 10.19], [8.751, 1.072, 5.351], [9.882, 9.018, 14.354], [6.29, 7.657, 10.176], [1.06, 2.806, 9.898], [6.456, 3.741, 14.781], [7.04, 9.424, 22.11], [5.1, 7.776, 16.702], [8.79, 6.84, 21.012], [5.288, 1.588, 21.009], [3.428, 5.431, 18.33], [5.288, 6.837, 21.013], [6.457, 3.746, 17.61], [7.122, 5.378, 18.43], [9.736, 0.055, 14.734], [-0.244, 1.894, 14.048], [9.074, 9.572, 18.072], [1.787, 0.218, 22.48], [8.791, 6.802, 18.875], [0.043, 5.431, 20.532], [1.598, 9.846, 17.502], [0.039, 9.426, 22.111], [1.788, 6.838, 21.016], [0.035, 0.18, 20.527], [1.818, 1.476, 18.967], [4.561, 5.648, 16.54], [3.537, 10.675, 20.525], [0.039, 4.174, 22.113], [7.04, 2.701, 20.721], [1.786, 3.024, 22.537], [5.234, 6.406, 18.861], [8.536, 7.936, 17.087], [3.362, 1.18, 16.52], [10.27, 6.842, 16.714], [8.79, 8.275, 22.538], [0.14, 1.786, 16.901], [5.288, 0.216, 22.482], [7.124, 0.229, 18.367], [0.04, 7.956, 20.721], [3.386, 3.425, 14.936], [1.505, 4.913, 16.94], [8.787, 0.217, 22.486], [3.46, 0.334, 18.348], [8.79, 1.588, 21.011], [3.539, 9.424, 22.11], [0.156, 0.391, 18.318], [1.788, 8.278, 22.54], [3.506, 3.563, 17.706], [6.762, 9.061, 17.176], [7.041, 10.674, 20.526], [3.538, 7.95, 20.724], [5.317, 1.091, 18.88], [1.818, 6.504, 18.934], [8.588, 8.381, 15.095], [1.88, 2.782, 16.235], [0.038, 2.708, 20.718], [4.996, 3.784, 16.168], [0.794, 8.414, 14.804], [7.04, 7.951, 20.722], [8.786, 5.466, 22.483], [1.407, 6.517, 15.471], [8.998, 4.417, 18.108], [0.144, 3.514, 15.085], [5.289, 3.024, 22.535], [3.535, 5.423, 20.53], [0.033, 5.651, 18.325], [4.17, 9.066, 17.841], [7.036, 5.425, 20.527], [3.538, 2.701, 20.722], [5.287, 5.466, 22.485], [3.537, 4.173, 22.113], [8.79, 3.025, 22.539], [1.786, 1.59, 21.007], [8.689, 1.488, 18.825], [5.289, 8.275, 22.536], [7.039, 4.172, 22.111], [1.788, 5.467, 22.492], [6.896, 10.244, 14.909], [8.171, 2.023, 14.343], [2.707, 9.715, 15.392], [8.516, 2.8, 16.638], [7.028, 6.586, 16.846], [3.544, 1.981, 13.192], [7.773, 10.563, 11.892], [1.696, 1.419, 14.521], [5.014, 8.967, 15.13], [2.938, 7.456, 16.093]]}, "notes_on_the_results": {"known_limit": "Where our DFT code holds a lanthanide's 4f shell in the core, it uses pslibrary's PAW files with an added f projector. That projector was set by agreement with VASP, so a repeat in VASP isn't wholly independent. "}, "run_times": ["melt and quench of 2 cells with the learned potential PET-MAD, 64 runs (154 atoms): 2,962 to 6,970 s each on 4 vCPUs (AMD EPYC).", "r²SCAN relaxation in our DFT code, 128 runs (154 atoms): 125 to 928 s each on 16 vCPUs (AMD EPYC, Intel Xeon).", "HSE06 single point in our DFT code, 4 runs (154 atoms): 391 to 704 s each on 16 vCPUs (AMD EPYC, Intel Xeon)."]}